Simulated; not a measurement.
{"title": "H• breaking the last Ge–Ge back bond of (*Ge)Ge(OH)₃, on Ge(111), with one H on each top Ge atom", "sort": "a radical's attack on the last back bond", "process": "chemical etching, by neutral molecules or atoms in a vacuum, with no ions, light or solvent", "equation": "(*Ge)Ge(OH)₃ + H(g) → *Ge• + GeH(OH)₃(g)", "notation": "A star marks an atom that is bound to the rest of the solid, a dot a dangling bond, and (g) one molecule or atom in the gas.", "surface": "Ge(111), with one H on each top Ge atom. In place of one H, a further Ge atom with OH, OH and OH was bound to the surface.", "molecules": ["H, hydrogen atom"], "series": [{"series": "A radical breaks one of a surface atom's bonds (the etchant: H; the surface: Ge(111), with one H on each top Ge atom; the site: 1; the bond: to *Ge (a back bond); the atom's bonds to the solid: 1; the atom that the radical attacks: the reacting one; the added atom: Ge)", "what_changes": "the atom's end groups", "here": "(OH)₃"}], "method": {"slab": "The slab was cut from the bulk crystal, with 3 bilayers and an H-capped back. The lowest bilayer and its H are held. For this record DFT relaxed all but the 27 held atoms of the slab's 78 (Ge₅₅H₂₀O₃), in a periodic cell of 12.00 by 12.00 Å at 120° (1.25 nm²) that is 27.5 Å high.", "dft": "Plane-wave PAW DFT, with a cutoff of 540 eV (around which the plane waves fade out), a 2×2 mesh of k-points shifted from Γ by 0.5 and 0.5 of a step, Gaussian smearing of 0.01 eV and a dipole correction. Each gas is one molecule in a box, at the same cutoff. Structures were converged on r²SCAN+rVV10's own forces, to 0.03 eV/Å unless a doubt says otherwise, by our optimiser, in which a learned potential only chooses the next point. Each energy is then a single point with a search for lower electronic states, magnetic ones included. The values in HSE06-D3(BJ), rev-vdW-DF2 and RPBE are such single points on r²SCAN+rVV10's structures, and not those methods' own minima or saddles. RPBE has no dispersion term, so can put a state that dispersion binds, as it does a large adsorbed molecule, far too high.", "search": "Paths were searched with the potential PET-MAD (PET-MAD-S 1.6, learned from r²SCAN without spin), with D3(BJ) added. From 1 choice of reacting atoms it relaxed 80 poses with the bonds half made, tried to climb from 5 of them to saddles, and drove the bonds from 26 other starts, and found 0 paths. The lowest paths, if any, were then tried in DFT. A lower path, or another reaction altogether, may exist. Any barrier between the gas and the path's start wasn't searched for in DFT. Beside those counts, a second search from 24 new starts, with another learned potential, offered DFT no further path. Paths that begin after some other reaction were refused. The lowest product was also sought by a second search, from new starts. The searches for paths gave DFT none of this step. In a further try DFT led the etchant to the bond along 5 open lines, which PET-MAD had helped to choose. On a line, one of the etchant's atoms was held near points 0.2 Å apart while the rest relaxed roughly, and was then let go. Saddles were sought freely from the humps of any line that ended as asked. Of 5 starts, 4 gave the step's new bonds with no other change, and 1 took the etchant to another atom or bond. The path that is given came from that try.", "clusters": "A value “on a cluster” is the slab's in HSE06-D3(BJ), plus the named method's less HSE06-D3(BJ)'s on H13Ge5O3, which is cut from each structure around the reacting atoms, with H on its 9 cut bonds. A gas is its own cluster. Those runs are the DFT code's, all-electron and scalar-relativistic, with the functionals in x2c-TZVPPall with added diffuse functions, and with no counterpoise correction. CCSD(T) is on restricted Hartree–Fock orbitals, with a frozen core and frozen natural orbitals, in x2c-TZVPPall, and MP2 adds the step to x2c-QZVPPall with diffuse functions, without extrapolating. Whatever the cluster leaves out, such as most of a molecule's binding by dispersion, stays the hybrid's. As a test of the cut, the change from r²SCAN+rVV10 to HSE06-D3(BJ) in the reaction energy differs by 0.08 eV between cluster and slab, or 9% of that value.", "zero_point_terms": "They are harmonic, from the vibrations of 12 atoms at and around the reacting bonds, with all the others held.", "warnings": "The optimiser's points go through the program's interface for dynamics, which can warn of a trajectory's energy whenever the search jumps to an unrelated structure. A real change of electronic state at a given structure shows against its single point, and is then listed as a doubt."}, "known_errors": ["For five abstractions of H from silanes and germane by H or Br atoms in the gas, whose measured activation energies are 0.03 to 0.22 eV, r²SCAN+rVV10 and HSE06-D3(BJ) gave no barrier, and CCSD(T) on r²SCAN+rVV10's paths was 67% too low, so all missed our mark. The highest step of one atom's removal didn't predict the measured activation energies of eight whole etches of Si and SiO₂, and missed our mark. Three of those, all by halogens or their atoms, had a stage for which no path to a stable product was found, and the other five were off by 0.8 eV on average (about 80%).", "In a random 44 steps with a whole barrier, a harder search from another seed moved that by a mean 0.04 eV (3%), and lowered no highest saddle by over 0.05 eV, but in two it found only a barrier 0.3 or 0.5 eV (5 or 48%) higher. Of eight with a partial or stray path, it lowered one by 1.05 eV (75% of those barriers' mean). Of 11 with no barrier, it gave a saddle in one. ", "Energies are electronic ones, extrapolated to no smearing, with no zero-point, thermal or entropy terms and no spin–orbit coupling. They hold for this slab and coverage, and the slab's size wasn't varied for this case."], "doubts": ["Semilocal DFT spreads an unpaired electron too widely, which usually lowers a radical's barriers, and can remove them."], "reacting_bonds": {"mechanism_searched": "The radical binds to the reacting Ge atom, and the bond parts. An attack on the bond's other atom is another step.", "site_and_mechanism": "directly", "bonds_to_form": ["Ge72–H79"], "bonds_to_break": ["Ge72–Ge46"]}, "outcome": "No barrier was found along this path. DFT followed it to the reacted state. It starts 0.09 eV below the reactants apart, with the gas's nearest atom 2.4 Å from one of the surface's. The etchant was led in along one line, and was let go 1.7 Å from the atom at which it was aimed. From any point to a later one the energy rose by no more than 0.02 eV. The step's largest rise is from the path's end to the products apart. A free etchant may well be drawn to another atom first.", "values": [{"quantity": "barrier from the path's start to its end", "definition": "No saddle was found, in r²SCAN+rVV10. The other methods didn't test that.", "eV": {"r²SCAN+rVV10": 0.0}}, {"quantity": "largest rise", "definition": "Each method's own largest rise from one state to a later one, between the reactants and the products, among the states that it calculated. In r²SCAN+rVV10 it's from the path's end to the products apart.", "eV": {"r²SCAN+rVV10": 0.35, "CCSD(T) on a cluster": 0.37, "HSE06-D3(BJ)": 0.41, "rev-vdW-DF2": 0.3, "RPBE": 0.0, "ωB97M-V on a cluster": 0.39}, "agreement": "The slab's 3 methods with dispersion span 0.11 eV, or 31% of r²SCAN+rVV10's value.", "zero_point_term_to_add_eV": {"r²SCAN+rVV10": -0.02}}, {"quantity": "reaction energy", "definition": "The energy of the products apart less that of the reactants apart. It's negative where the step releases energy. The surface after was relaxed from this path's end, and may not be in its lowest form.", "eV": {"r²SCAN+rVV10": -0.85, "CCSD(T) on a cluster": -0.76, "HSE06-D3(BJ)": -0.67, "rev-vdW-DF2": -1.0, "RPBE": -1.4, "ωB97M-V on a cluster": -0.8}, "agreement": "The slab's 3 methods with dispersion agree on the sign, and span 0.33 eV, or 39% of r²SCAN+rVV10's value. RPBE, without dispersion, has the same sign as r²SCAN+rVV10.", "zero_point_term_to_add_eV": {"r²SCAN+rVV10": 0.19}}, {"quantity": "reaction energy before anything leaves", "definition": "The energy of the path's end less that of the reactants apart.", "eV": {"r²SCAN+rVV10": -1.19, "CCSD(T) on a cluster": -1.12, "HSE06-D3(BJ)": -1.08, "rev-vdW-DF2": -1.31, "RPBE": -1.21, "ωB97M-V on a cluster": -1.19}, "agreement": "The slab's 3 methods with dispersion agree on the sign, and span 0.23 eV, or 19% of r²SCAN+rVV10's value. RPBE, without dispersion, has the same sign as r²SCAN+rVV10.", "zero_point_term_to_add_eV": {"r²SCAN+rVV10": 0.21}}, {"quantity": "desorption energy of what leaves", "definition": "The energy of the products apart less that of the path's end. It includes the surface's relaxation afterwards, and no barrier to it was searched for.", "eV": {"r²SCAN+rVV10": 0.35, "CCSD(T) on a cluster": 0.37, "HSE06-D3(BJ)": 0.41, "rev-vdW-DF2": 0.3, "RPBE": -0.18, "ωB97M-V on a cluster": 0.39}, "agreement": "The slab's 3 methods with dispersion agree on the sign, and span 0.11 eV, or 31% of r²SCAN+rVV10's value. RPBE, without dispersion, has the opposite sign to r²SCAN+rVV10.", "zero_point_term_to_add_eV": {"r²SCAN+rVV10": -0.02}}], "notes": ["A separate search over sites and conformers found no product of this equation alone that lies more than 0.05 eV below this path's."], "states": {"about": "All of these are r²SCAN+rVV10's, unless a key names another method. An atom's number is its place in the cell, and a bonded neighbour is any atom within about 1.3 times the sum of the covalent radii, which at a saddle can be a mere contact. Energies count from the surface before the step, with any arriving gas far away. Stiff vibrations are the harmonic ones above 1300 cm⁻¹, of the atoms around the reacting bonds alone. Bader's charges are left out where their basins were doubtful, and on a slab with covalent bonds between like atoms, where their signs can mislead. Löwdin's are on another scale, and are too positive by the electrons that their orbitals miss, as their mean shows. Atoms' moments are Hirshfeld's. A slab's gap and edges are those of the whole thin slab at its k-points, surface states and underside included, so they aren't the material's own. Those points omit Γ, so they can overstate even the slab's gap, and serve only to compare states. Where a molecule has no bound empty level, its LUMO is a state of its box. The dipole is the whole cell's, and is positive where its positive end is on top.", "in_order": [{"state": "the surface before the step", "is": "a minimum", "lengths_Å": {"Ge72–Ge46": 2.41}, "stiff_vibrations_per_cm": [3790, 3803, 3815], "bonded_neighbours_Å": {"Ge46": "Ge72 2.41, Ge37 2.44, Ge39 2.44, Ge40 2.44", "Ge72": "O75 1.77, O73 1.78, O77 1.78, Ge46 2.41"}, "loewdin_charges_e": {"Ge46": -0.05, "Ge72": 1.3, "mean of all atoms": 0.03}, "gap_eV": {"r²SCAN+rVV10": 1.48, "HSE06-D3(BJ)": 1.82}, "band_edges_from_the_vacuum_eV": {"r²SCAN+rVV10": {"highest_filled": -4.79, "lowest_empty": -3.32}, "HSE06-D3(BJ)": {"highest_filled": -4.98, "lowest_empty": -3.16}}, "dipole_e_Å": -0.06}, {"state": "the arriving gas", "is": "an atom of H", "bonded_neighbours_Å": {"H79": "none"}, "loewdin_charges_e": {"H79": 0.0, "mean of all atoms": 0.0}, "moments_muB": {"molecule": 1.0, "H79": 1.0}}, {"state": "the path's start", "is": "no minimum, but the outer end of the line along which the etchant was led", "energy_eV": -0.09, "lengths_Å": {"Ge72–H79": 3.35, "Ge72–Ge46": 2.41}}, {"state": "the path's end", "is": "a minimum", "energy_eV": -1.19, "lengths_Å": {"Ge72–H79": 1.51, "Ge72–Ge46": 3.59}, "stiff_vibrations_per_cm": [2209, 3731, 3797, 3838], "bonded_neighbours_Å": {"Ge46": "Ge39 2.43, Ge37 2.44, Ge40 2.44", "Ge72": "H79 1.51, O75 1.76, O73 1.77, O77 1.77", "H79": "Ge72 1.51"}, "loewdin_charges_e": {"Ge46": 0.05, "Ge72": 1.41, "H79": -0.06, "mean of all atoms": 0.03}, "moments_muB": {"cell": -1.0, "Ge46": -0.49}, "gap_eV": {"r²SCAN+rVV10": 0.7, "HSE06-D3(BJ)": 1.05}, "dipole_e_Å": 0.16}, {"state": "the surface after the step", "is": "a minimum", "bonded_neighbours_Å": {"Ge46": "Ge39 2.44, Ge40 2.44, Ge37 2.44"}, "loewdin_charges_e": {"Ge46": 0.02, "mean of all atoms": 0.03}, "moments_muB": {"cell": -1.0, "Ge46": -0.55}, "gap_eV": {"r²SCAN+rVV10": 0.57, "HSE06-D3(BJ)": 0.91}, "band_edges_from_the_vacuum_eV": {"r²SCAN+rVV10": {"highest_filled": -4.7, "lowest_empty": -4.14}, "HSE06-D3(BJ)": {"highest_filled": -4.86, "lowest_empty": -3.95}}, "dipole_e_Å": -0.01}, {"state": "the leaving gas", "is": "a molecule of GeH₄O₃", "lengths_Å": {"Ge72–H79": 1.51}, "stiff_vibrations_per_cm": [2209, 3830, 3834, 3840], "bonded_neighbours_Å": {"Ge72": "H79 1.51, O75 1.76, O73 1.76, O77 1.77", "H79": "Ge72 1.51"}, "loewdin_charges_e": {"Ge72": 1.45, "H79": -0.07, "mean of all atoms": 0.05}, "homo_lumo_gap_eV": {"r²SCAN+rVV10": 6.93, "HSE06-D3(BJ)": 7.72}}]}, "structures": {"about": "Positions in Å of the reacting groups and the atoms that hold them, with the vacuum along +z. The minima and saddles are r²SCAN+rVV10's. The slab is periodic in its plane, so two bonded atoms may be printed a cell apart.", "the path's start": "Ge37 1.99 8.09 14.04; Ge39 4.01 4.60 14.04; Ge40 6.02 8.09 14.05; Ge46 4.00 6.93 14.78; Ge72 3.99 6.89 17.19; O73 5.51 6.12 17.67; H74 5.70 6.26 18.60; O75 3.96 8.48 17.98; H76 3.09 8.63 18.38; O77 2.59 6.10 17.95; H78 2.41 5.22 17.59; H79 4.21 3.80 18.43", "the path's end": "Ge37 2.01 8.08 14.06; Ge39 4.01 4.61 14.06; Ge40 5.99 8.08 14.08; Ge46 3.99 6.91 14.85; Ge72 4.45 7.18 18.40; O73 5.64 6.12 17.63; H74 6.44 6.59 17.36; O75 4.16 8.67 17.52; H76 4.66 9.40 17.90; O77 5.09 7.76 19.94; H78 5.63 7.10 20.38; H79 3.17 6.36 18.49"}, "run_times": ["relaxations with the learned potential PET-MAD and D3(BJ) (78 atoms): 121 s on 8 vCPUs (AMD EPYC).", "r²SCAN+rVV10 relaxation, with the learned potential PET-MAD choosing the steps, 13 runs (71 to 79 atoms): 72 to 1,736 s each on 16 vCPUs (AMD EPYC, AMD EPYC 9755, Intel Xeon, Intel Xeon 6975P-C).", "r²SCAN+rVV10 single point, with a search for lower electronic states, 15 runs (71 to 79 atoms): 100 to 534 s each on 16 vCPUs (AMD EPYC, AMD EPYC 9755, Intel Xeon, Intel Xeon 6975P-C).", "search for the step's paths with the learned potential PET-MAD and D3(BJ), 2 runs (79 atoms): 2,714 to 4,063 s each on 16 vCPUs (AMD EPYC, Intel Xeon).", "starts for a second search with the learned potential PET-MAD and D3(BJ), 2 runs (79 atoms): 169 to 264 s each on 8 vCPUs (AMD EPYC).", "searches for saddles and their ends with a learned potential, and not DFT, 2 runs (79 atoms): 62 to 64 s each on one shared H100.", "search for the lowest product with the learned potential PET-MAD and D3(BJ), 2 runs (79 atoms): 69 to 527 s each on 16 vCPUs (AMD EPYC, Intel Xeon).", "r²SCAN+rVV10 relaxation of a molecule in the DFT code, with the learned potential PET-MAD choosing the steps, 4 runs (1 to 8 atoms): 30 to 67 s each on 8 vCPUs (AMD EPYC, AMD EPYC 9755, Intel Xeon).", "r²SCAN+rVV10 single point of a molecule in the DFT code, with a search for lower electronic states, 4 runs (1 to 8 atoms): 28 to 34 s each on 8 vCPUs (AMD EPYC, AMD EPYC 9755).", "first guesses at the step's saddles with the learned potential PET-MAD and D3(BJ) (79 atoms): 189 s on 16 vCPUs (Intel Xeon).", "relaxations with a learned potential, and not DFT (71 atoms): 2 s on one shared H100.", "checks of the proposed structures with the learned potential PET-MAD and D3(BJ) (79 atoms): 56 s on 8 vCPUs (AMD EPYC).", "rev-vdW-DF2 single point of a molecule in the DFT code, with a search for lower electronic states, 3 runs (1 to 8 atoms): 29 to 44 s each on 8 vCPUs (AMD EPYC 9755, Intel Xeon).", "RPBE single point of a molecule in the DFT code, with a search for lower electronic states, 3 runs (1 to 8 atoms): 11 to 71 s each on 8 vCPUs (AMD EPYC, AMD EPYC 9755, Intel Xeon).", "HSE06-D3(BJ) single point of a molecule in the DFT code, with a search for lower electronic states, 3 runs (1 to 8 atoms): 27 to 74 s each on 8 vCPUs (AMD EPYC, AMD EPYC 9755, Intel Xeon).", "rev-vdW-DF2 single point, with a search for lower electronic states, 4 runs (71 to 79 atoms): 129 to 275 s each on 16 vCPUs (AMD EPYC 9755, Intel Xeon).", "RPBE single point, with a search for lower electronic states, 4 runs (71 to 79 atoms): 95 to 186 s each on 16 vCPUs (AMD EPYC, AMD EPYC 9755, Intel Xeon).", "HSE06-D3(BJ) single point, with a search for lower electronic states, 4 runs (71 to 79 atoms): 22 to 28 s each on one H100.", "r²SCAN+rVV10 force constants by finite differences in the DFT code, 7 runs (71 to 79 atoms): 684 to 3,507 s each on 16 vCPUs (AMD EPYC, AMD EPYC 9755, Intel Xeon 6975P-C).", "r²SCAN+rVV10 force constants by finite differences in the DFT code, 3 runs (1 to 8 atoms): 167 to 257 s each on 8 vCPUs (AMD EPYC 9755, Intel Xeon).", "single points on a second search's paths with the learned potential PET-MAD and D3(BJ) (79 atoms): 53 s on 4 vCPUs (AMD EPYC).", "r²SCAN+rVV10 search for saddles and their ends in the DFT code, with the learned potential PET-MAD choosing the steps (79 atoms): 16,057 s on 16 vCPUs (Intel Xeon 6975P-C).", "search for open lines to the bond with the learned potential PET-MAD and D3(BJ) (79 atoms): 391 s on 16 vCPUs (AMD EPYC).", "r²SCAN+rVV10 search for a direct attack in the DFT code, with the learned potential PET-MAD choosing the steps, 5 runs (79 atoms): 1,390 to 12,225 s each on 16 vCPUs (AMD EPYC 9755, Intel Xeon 6975P-C).", "rev-vdW-DF2 single points on 2 structures in the DFT code, with a search for lower electronic states (79 atoms): 479 s on 16 vCPUs (Intel Xeon 6975P-C).", "RPBE single points on 2 structures in the DFT code, with a search for lower electronic states (79 atoms): 414 s on 16 vCPUs (AMD EPYC 9755).", "HSE06-D3(BJ) single points on 2 structures in the DFT code, with a search for lower electronic states (79 atoms): 48 s on one H100.", "single points of a molecule or a capped cluster in HSE06-D3(BJ), ωB97M-V, r²SCAN+rVV10, in a triple-zeta basis, in the DFT code, 5 runs (1 to 21 atoms): 4 to 64 s each on 8 vCPUs (AMD EPYC, AMD EPYC 9755).", "CCSD(T) of a molecule or a capped cluster in a triple-zeta basis, with MP2 in a quadruple-zeta one, in the DFT code, 2 runs (20 to 21 atoms): 87 to 467 s each on 32 vCPUs (AMD EPYC 9755).", "CCSD(T) of a molecule or a capped cluster in a triple-zeta basis, with MP2 in a quadruple-zeta one, in the DFT code, 2 runs (1 to 8 atoms): 3 to 39 s each on 8 vCPUs (AMD EPYC, AMD EPYC 9755).", "CCSD(T) of a molecule or a capped cluster in a triple-zeta basis, with MP2 in a quadruple-zeta one, in the DFT code (13 atoms): 169 s on 16 vCPUs (AMD EPYC 9755)."]}